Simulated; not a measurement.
{"formula": "Sr3HgPtO6", "space_group": "R-3c", "property": "band gap", "method": {"name": "HSE06, without phonons or spin–orbit coupling, but for the values that name the coupling", "program": "dft", "known_error": "We have no test on such crystals, and in our tests on nine compounds of Pd, Pt or Ir without moments, none an oxide, fluoride or chloride, HSE06 missed the measured gap by 0.3 eV on average, either way."}, "notes": ["The change that spin–orbit coupling makes to the gap is from HSE06 made self-consistent with it.", "Coordinates of k are in the reciprocal axes of the conventional cell."], "values": {"band_gap_eV": 2.49, "gap_type": "indirect", "valence_top_at": "zone-boundary point k = (0, 0.5, 1)", "conduction_bottom_at": "Γ", "least_direct_gap_eV": 2.72, "least_direct_gap_at": "Γ", "band_gap_with_spin_orbit_eV": 2.43, "least_direct_gap_with_spin_orbit_eV": 2.52}, "structure": {"cell": {"a": 9.581, "c": 12.023}, "sites": [["Sr", "18e", 0.3621, 0, 0.25], ["Hg", "6a", 0, 0, 0.25], ["Pt", "6b", 0, 0, 0], ["O", "36f", 0.0217, 0.1799, 0.3984]], "relaxed_in": "r²SCAN", "starting_structure": "a guess, made by putting other elements into another crystal's structure, and relaxing or resizing it with learned potentials"}, "ground_state": {"method": "r²SCAN", "program": "dft", "energy_above_hull_meV_per_atom": 0, "band_gap_eV": 1.48, "band_gap_with_spin_orbit_eV": 1.41, "magnetic_order": "none"}, "run_times": {"this_property": ["HSE06 single point with band energies, 2 runs (22 atoms): 39 s (3×3×3 k-mesh, bands at 1 k-point) and 68 s (54 k-points, bands at 2 k-points) on 16 vCPUs (Intel Xeon).", "HSE06+SOC single point with band energies (22 atoms, 3×3×3 k-mesh, bands at 1 k-point): 7.2 min on 32 vCPUs (Intel Xeon).", "Together these used 4.3 vCPU-hours."]}}